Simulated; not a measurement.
{"formula": "BaAg2SiTe3Se", "space_group": "P1", "property": "Seebeck coefficient against doping and temperature", "of": {"carriers": "holes"}, "method": {"name": "Boltzmann equation at a constant relaxation time, on r²SCAN's bands with spin–orbit coupling and without rVV10", "program": "The DFT code and BoltzTraP2 26.3.1", "known_error": "In our tests on 18 doped crystals with gaps under 1 eV in r²SCAN, it missed 76 measured coefficients by 24 μV/K in the median, and nine in ten by under 100."}, "notes": ["BoltzTraP2 interpolated the bands from 281 k-points that symmetry leaves distinct, and misses further points near the edges by about 2 meV.", "The undoped values hang on the gap, and the coefficient above all on the assumption that electrons and holes have the same relaxation time. At 300 K they hold only for a perfect crystal, since a real one's defects can outnumber so few carriers.", "Each mass is that of one parabolic band with as many holes and the same conductivity or Seebeck coefficient. Those are of the holes alone, and count the undoped crystal's own among them.", "The values without an axis are for grains of all orientations side by side. In so low a symmetry the axes are the conductivity's principal ones, which are found anew at each doping and temperature.", "While one sign of carrier conducts, the coefficient depends on how the relaxation time changes with energy, and not on its length. The second set of values has scattering in proportion to the density of states, which in doped crystals missed measurements by more, nearly always falling short, and sometimes had the wrong sign.", "The highest power factor is sought among the dopings of 10¹⁷ to 10²¹ per cm³ that give the coefficient the carriers' own sign, and leave the Fermi level within 0.5 eV of the gap.", "Doping only moves the Fermi level in the static crystal's bands, which is crude at 10²¹ per cm³. Phonon drag and polarons are left out, and whether the crystal can be so doped or so heated isn't calculated.", "The remaining notes are on the crystal's structure and ground state.", "The ground state's two gaps alone don't show whether spin–orbit coupling has inverted the bands.", "r²SCAN+rVV10 puts Cu's and Ag's filled d levels too high, so such a compound's gap is typically 0.6 to 1.1 eV too narrow, and can close."], "caution": "Some of these results are doubtful; see the notes after them.", "values": {"net_doping_per_cm3": [1e+18, 1e+19, 1e+20, 1e+21], "seebeck_coefficient_microvolt_per_K": {"300 K": [355, 175, 50, null], "600 K": [98, 230, 96, null], "900 K": [39, 145, 132, null]}, "seebeck_coefficient_with_scattering_by_density_of_states_microvolt_per_K": {"300 K": [314, 135, 27, null], "600 K": [125, 189, 56, null], "900 K": [71, 135, 82, null]}, "seebeck_coefficient_by_axis_microvolt_per_K": {"best conducting": {"300 K": [357, 175, 50, null], "600 K": [140, 236, 95, null], "900 K": [73, 172, 132, null]}, "second": {"300 K": [355, 176, 51, null], "600 K": [105, 234, 97, null], "900 K": [41, 153, 135, null]}, "third": {"300 K": [349, 175, 49, null], "600 K": [21, 213, 94, null], "900 K": [-13, 88, 128, null]}}, "conductivity_over_relaxation_time_1e18_per_ohm_m_s": {"300 K": [0.08, 0.79, 7.3, null], "600 K": [0.31, 0.82, 7.1, null], "900 K": [1.1, 1.3, 6.8, null]}, "conductivity_over_relaxation_time_by_axis_1e18_per_ohm_m_s": {"best conducting": {"300 K": [0.11, 1.0, 9.6, null], "600 K": [0.38, 1.1, 9.3, null], "900 K": [1.3, 1.6, 8.9, null]}, "second": {"300 K": [0.084, 0.83, 7.7, null], "600 K": [0.32, 0.86, 7.5, null], "900 K": [1.1, 1.3, 7.3, null]}, "third": {"300 K": [0.051, 0.51, 4.6, null], "600 K": [0.24, 0.53, 4.4, null], "900 K": [0.83, 0.91, 4.2, null]}}, "undoped_seebeck_coefficient_microvolt_per_K": {"300 K": 48, "600 K": 30, "900 K": 24}, "undoped_seebeck_coefficient_with_scattering_by_density_of_states_microvolt_per_K": {"300 K": 127, "600 K": 75, "900 K": 61}, "undoped_seebeck_coefficient_by_axis_microvolt_per_K": {"best conducting": {"300 K": 98, "600 K": 67, "900 K": 55}, "second": {"300 K": 55, "600 K": 33, "900 K": 24}, "third": {"300 K": -34, "600 K": -29, "900 K": -23}}, "undoped_conductivity_over_relaxation_time_1e18_per_ohm_m_s": {"300 K": 0.014, "600 K": 0.3, "900 K": 1.1}, "undoped_conductivity_over_relaxation_time_by_axis_1e18_per_ohm_m_s": {"best conducting": {"300 K": 0.016, "600 K": 0.35, "900 K": 1.2}, "second": {"300 K": 0.014, "600 K": 0.31, "900 K": 1.1}, "third": {"300 K": 0.011, "600 K": 0.24, "900 K": 0.83}}, "undoped_carriers_of_each_sign_per_cm3": {"300 K": 9.4e+16, "600 K": 2.1e+18, "900 K": 8e+18}, "fermi_level_below_the_valence_band_top_eV": {"300 K": [-0.04, 0.03, 0.2, null], "600 K": [-0.09, -0.01, 0.19, null], "900 K": [-0.09, -0.05, 0.17, null]}, "conductivity_mass_in_electron_masses": {"300 K": [0.36, 0.35, 0.39, null], "600 K": [0.37, 0.37, 0.4, null], "900 K": [0.39, 0.39, 0.42, null]}, "seebeck_mass_in_electron_masses": {"300 K": [0.36, 0.36, 0.36, null], "600 K": [0.36, 0.36, 0.37, null], "900 K": [0.37, 0.37, 0.38, null]}, "highest_power_factor_over_relaxation_time_1e10_W_per_m_K2_s": {"300 K": 2.5, "600 K": 6.9, "900 K": 12}, "doping_at_that_power_factor_per_cm3": {"300 K": 2e+19, "600 K": 5e+19, "900 K": 1e+20}, "seebeck_coefficient_at_that_power_factor_microvolt_per_K": {"300 K": 135, "600 K": 134, "900 K": 126}, "gap_of_these_bands_eV": 0.22}, "structure": {"cell": {"a": 6.683, "b": 6.828, "c": 6.852, "alpha": 112.75, "beta": 113.96, "gamma": 100.95}, "sites": [["Ag", "1a", 0, 0, 0], ["Ag", "1a", 0.3298, 0.3334, 0.959], ["Ba", "1a", 0.1504, 0.6768, 0.4561], ["Si", "1a", 0.6837, 0.1622, 0.4627], ["Te", "1a", 0.3242, 0.8071, 0.0724], ["Te", "1a", 0.6249, 0.5151, 0.4632], ["Te", "1a", 0.6971, 0.1958, 0.8477], ["Se", "1a", 0.0277, 0.1531, 0.4764]], "relaxed_in": "r²SCAN+rVV10", "starting_structure": "a calculated one from the Open Quantum Materials Database"}, "ground_state": {"method": "r²SCAN+rVV10", "program": "dft", "energy_above_hull_meV_per_atom": 35, "magnetic_order": "none"}, "notes_on_the_results": {"notes": ["The undoped crystal's own electrons and holes change the coefficient by 10 μV/K or more up to 10¹⁹ per cm³ at 600 K and up to 10¹⁹ at 900 K, and the second set's often at heavier doping and lower temperature too. Those values hang on the gap, and on giving electrons and holes the same relaxation time. r²SCAN usually makes a gap too narrow. HSE06 gives these bands a gap of 0.55 eV.", "The bands have a gap of 0.22 eV, against a gap of 0.18 eV without spin–orbit coupling.", "Within 0.3 eV of their top, the valence bands have maxima at the zone-boundary point k = (0.5, 0.5, −0.5) (one valley). Here k is in the reciprocal axes of the conventional cell. Valleys with a barrier of under 15 meV between them count as one.", "A null Seebeck coefficient at one doping is where the Fermi level would lie over 0.5 eV beyond the gap, which wasn't calculated."]}, "run_times": {"this_property": ["r²SCAN single point (8 atoms, 48 k-points): 17 s on 4 vCPUs (AMD EPYC).", "r²SCAN single point (8 atoms, 180 k-points): 17 s on 16 vCPUs (AMD EPYC).", "r²SCAN single point with band energies (8 atoms, 100 k-points, bands at 260 k-points): 23 s on 16 vCPUs (AMD EPYC).", "r²SCAN single point with band energies (8 atoms, 100 k-points, bands at 7 k-points): 21 s on 4 vCPUs (AMD EPYC).", "r²SCAN+SOC single point with band energies, 3 runs (8 atoms, 96 k-points): from 41 s (bands at 92 k-points) to 67 s (bands at 113 k-points) on 16 vCPUs, summing to 2.7 min.", "BoltzTraP2, band interpolation and Boltzmann transport (8 atoms, 6 bands, 281 irreducible k-points): 6 s on 4 vCPUs (Intel Xeon).", "BoltzTraP2, band interpolation and search for valleys (8 atoms, 6 bands, 281 irreducible k-points): 4 s on 4 vCPUs (Intel Xeon).", "Together these used 58 vCPU-minutes."]}}